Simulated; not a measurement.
{"formula": "Na2LiNp3Se6", "space_group": "C2/m", "property": "effective masses", "method": {"name": "r²SCAN+rVV10 without spin–orbit coupling or phonons, as the bare bands' conductivity masses, averaged over each edge's carriers at 300 K", "program": "The DFT code and BoltzTraP2 26.3.1", "known_error": "We have no test on magnets or on f bands, whose masses depend strongly on the functional."}, "notes": ["A carrier's mass is the harmonic mean over directions.", "The distance to the next band is the least at one k-point, among the states within 0.1 eV of the edge.", "The masses are averaged over magnetic domains.", "A density-of-states mass is that of one band with both spins which would hold as many carriers.", "The moments are held in their order, which a real crystal may have lost at 300 K. Another order, even of nearly the same energy, can halve or double a heavy mass.", "In reality an actinide's 5f bands are much changed by spin–orbit coupling and by correlation, which are left out, so the figures for any edge that is made of them are only a rough guide.", "Coordinates of k are in the reciprocal axes of the conventional cell.", "The remaining notes are on the crystal's structure and ground state.", "A partly filled 5f shell has several states in r²SCAN, and a calculation can end in one that is up to 0.1 eV per atom above the lowest, with another gap and another ranking of the magnetic orders.", "The ground state's moments on neptunium are the spins alone, without the orbital moments that spin–orbit coupling brings. The real moments on neptunium, and their order, may be quite different, or they may vanish.", "r²SCAN puts the filled 5f levels of neptunium too high and the empty ones too low, so the real gap may be much wider than r²SCAN's.", "The ground state's two gaps alone don't show whether spin–orbit coupling has inverted the bands.", "With spin–orbit coupling a gap in r²SCAN+rVV10 is usually too narrow, unless the bands are inverted, so it needn't be nearer the real one than the gap without.", "r²SCAN+rVV10 can choose the wrong magnetic order, or give one to a crystal that really has none."], "caution": "Some of these results are doubtful; see the notes after them.", "structure": {"cell": {"a": 7.301, "b": 12.642, "c": 7.153, "beta": 109.9}, "sites": [["Na", "4g", 0, 0.3339, 0], ["Li", "2a", 0, 0, 0], ["Np", "2d", 0, 0.5, 0.5], ["Np", "4h", 0, 0.168, 0.5], ["Se", "4i", 0.2438, 0, 0.7442], ["Se", "8j", 0.2509, 0.3355, 0.7459]], "relaxed_in": "r²SCAN+rVV10", "starting_structure": "a calculated one from the Alexandria database"}, "values": {"electron_mass_mₑ": 0.41, "electron_masses_by_direction_mₑ": {"along a": 0.32, "along b": 0.39, "normal to the ab plane": 0.63}, "electron_density_of_states_mass_mₑ": 0.67, "effective_density_of_conduction_states_at_300_K_per_cm3": 1.4e+19, "conduction_bottom_at": "zone-boundary point k = (0.5, 0.5, −0.5)", "distance_to_the_next_conduction_band_of_its_spin_eV": 0.24, "distance_to_the_conduction_bottom_of_the_other_spin_eV": 0.6, "hole_mass_mₑ": 1.5, "hole_masses_by_direction_mₑ": {"along b": 1.0, "at 5° from a": 1.1, "at 5° from the normal to the ab plane": 10}, "hole_density_of_states_mass_mₑ": 1.5, "effective_density_of_valence_states_at_300_K_per_cm3": 4.7e+19, "valence_top_at": "Γ", "distance_to_the_next_valence_band_of_its_spin_eV": 0.09, "distance_to_the_valence_top_of_the_other_spin_eV": 1.71}, "ground_state": {"method": "r²SCAN+rVV10", "program": "dft", "energy_above_hull_meV_per_atom": 7, "magnetic_order": "ferromagnetic", "kind_of_order_is_decided_in_this_method": false}, "notes_on_the_results": {"notes": ["Spin–orbit coupling, which is left out, takes much of r²SCAN+rVV10's gap, so the real masses may be far from these, and even several times lighter.", "The gap of these bands, 0.59 eV, is well under HSE06's, 1.28, so their edges may be other states than the real ones, or have other shapes.", "The remaining notes are on the crystal's structure and ground state.", "The magnetic order is undecided, since an order that lay near or below parallel spins in rougher runs has no final run on this structure.", "The gap depends on the magnetic order: on the k-points of the final runs in r²SCAN+rVV10, an order with opposed spins at +10.3 meV per Np has a gap about 0.4 eV wider than the given order's."]}, "run_times": {"this_property": ["r²SCAN+rVV10 single point with band energies, 5 runs (12 atoms, 150 k-points, spin-polarised): from 8.3 min (bands at 265 k-points) to 20 min (bands at 106 k-points) on 16 vCPUs, summing to 71 min.", "BoltzTraP2, band interpolation and Boltzmann transport (12 atoms, 8 bands, 612 irreducible k-points): 9 s on 4 vCPUs (Intel Xeon).", "Together these used 19 vCPU-hours."]}}